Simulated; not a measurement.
{"formula": "MnIrGa", "space_group": "P-62m", "property": "plasma frequency and Fermi velocity", "method": {"name": "r²SCAN", "program": "The DFT code and BoltzTraP2 26.3.1", "known_error": "In our tests on 28 metals, its plasma frequencies missed the measured ones by 13% in the median and were mostly too high, most of all in the magnets Fe and FeSn, at 1.7 and 2.6 times the measured."}, "notes": ["BoltzTraP2 interpolated the bands from 444 irreducible k-points. The sums over the Fermi surface are at 300 K, without spin–orbit coupling. The plasma frequency is Drude's, unscreened. All electrons are taken to have one mean free path λ, which isn't calculated. Correlations that make electrons heavier are left out.", "These are the figures of the magnetic order that is given, and can change much with that order.", "The remaining notes are on the crystal's structure and ground state.", "r²SCAN can give a metal moments that are too large, or that the real one lacks, and can choose the wrong order.", "r²SCAN's large moments on Mn made several metals' volumes over 5% too large in our tests."], "structure": {"cell": {"a": 7.208, "c": 2.904}, "sites": [["Mn", "3f", 0.3819, 0, 0], ["Ir", "1a", 0, 0, 0], ["Ir", "2d", "1/3", "2/3", 0.5], ["Ga", "3g", 0.7107, 0, 0.5]], "relaxed_in": "r²SCAN", "starting_structure": "a calculated one from the Alexandria database"}, "values": {"plasma_frequency_eV": 3.32, "rms_fermi_velocity_1e5_m_per_s": 3.97, "resistivity_times_mean_free_path_1e-16_ohm_m2": 18.2, "lowest_plasma_frequency_eV": 2.46, "highest_plasma_frequency_eV": 3.68, "resistivity_times_mean_free_path_along_best_axis_1e-16_ohm_m2": 14.7, "resistivity_times_mean_free_path_along_worst_axis_1e-16_ohm_m2": 34.0}, "ground_state": {"method": "r²SCAN", "program": "dft", "energy_above_hull_meV_per_atom": 0, "magnetic_order": "antiferromagnetic"}, "notes_on_the_results": {"notes": ["The plasma frequency is 3.68 eV in the ab plane and 2.46 along c, with a root mean square of 3.32. On their own k-mesh, these sums have 0.39 states per eV and atom at the Fermi level.", "The resistivity times λ is 14.7 × 10⁻¹⁶ Ω m² in the ab plane and 34.0 along c, with a harmonic mean of 18.2."]}, "run_times": {"this_property": ["r²SCAN single point with band energies, 8 runs (18 atoms, 441 k-points, spin-polarised): from 21 s (bands at 40 k-points) to 4.9 min (bands at 320 k-points) on 16 vCPUs, summing to 21 min.", "BoltzTraP2, band interpolation and Boltzmann transport, 4 runs (18 atoms): from 3 s (10 bands, 40 irreducible k-points) to 8 s (12 bands, 444 irreducible k-points) on 4 vCPUs (AMD EPYC), summing to 20 s.", "Together these used 5.7 vCPU-hours."]}}